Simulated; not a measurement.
{"series": "recombinative desorption, as the crystal changes (reaction: H* + H* → H₂(g); face: (001)-2×1; cover of the other sites: none; strain: that of growth on Ge; at neighbouring atoms of two dimers in one row (Ge–H and Ge–H))", "what_changes": "the crystal", "about": "These values are gathered from the members' own records, and the series may have further members that aren't given here. A pair of members is compared in the methods that have both. The methods disagree on it if two put it in opposite orders, each by more than any stated margin, and it's otherwise too close to tell if one is within that margin. Signs are counted likewise. A percentage is null where the mean size is within the margin. Agreement between methods doesn't show that they're right.", "quantities": [{"quantity": "the barrier from the lowest earlier minimum on the surface to the saddle, in eV", "methods_and_checks": ["Plane-wave PAW DFT on slabs in the DFT code, with no zero-point terms. A learned potential proposed the structures, r²SCAN+rVV10 converged them, and any other method is a single point on those. This sort of step missed our check against measurements. Against 6 measured barriers to the desorption of H₂ from Si, Ge and diamond, and of HCl and HBr from Ge, with zero-point terms added and the lowest of our mechanisms for each, r²SCAN+rVV10 was off by 0.33 eV on average (15% of their mean size), and too high in 4. On the same structures the error was 0.34 eV (15%) in HSE06-D3(BJ), 0.43 eV (19%) in rev-vdW-DF2, 0.49 eV (21%) in RPBE. Of 8 differences over 0.3 eV between those cases, r²SCAN+rVV10 had the right sign in 8, and was off by 0.63 eV (39%) on average. Most of the references rest on desorption peaks with an assumed prefactor, and are uncertain by about 15%. The largest misses, on diamond, are each for one mechanism. RPBE has no dispersion term, so can put a state that dispersion binds, as it does a large adsorbed molecule, far too high. The methods' agreement is therefore also counted without it."], "members": [{"member": "Ge", "r²SCAN+rVV10": 1.53, "HSE06-D3(BJ)": 1.61, "rev-vdW-DF2": 1.26, "RPBE": 1.3}, {"member": "Ge₀.₈₇₅Sn₀.₁₂₅", "note": "Its own record lists a doubt.", "r²SCAN+rVV10": 1.35, "HSE06-D3(BJ)": 1.41, "rev-vdW-DF2": 1.08, "RPBE": 1.12}], "agreement": {"margin": 0.03, "all methods but RPBE": {"on_each_member's_sign": {"agree": 2, "disagree": 0}, "on_each_pair's_order": {"agree": 1, "disagree": 0}}, "all methods": {"on_each_member's_sign": {"agree": 2, "disagree": 0}, "on_each_pair's_order": {"agree": 1, "disagree": 0}}, "HSE06-D3(BJ) against r²SCAN+rVV10": {"on_each_member's_sign": {"agree": 2, "disagree": 0}, "on_each_pair's_order": {"agree": 1, "disagree": 0}, "mean_difference": 0.07, "mean_absolute_difference_as_percent_of_the_mean_size": 4.9, "mean_absolute_difference_in_changes_between_members_as_percent_of_their_mean_size": 11.1}, "rev-vdW-DF2 against r²SCAN+rVV10": {"on_each_member's_sign": {"agree": 2, "disagree": 0}, "on_each_pair's_order": {"agree": 1, "disagree": 0}, "mean_difference": -0.27, "mean_absolute_difference_as_percent_of_the_mean_size": 18.8, "mean_absolute_difference_in_changes_between_members_as_percent_of_their_mean_size": 0.0}, "RPBE against r²SCAN+rVV10": {"on_each_member's_sign": {"agree": 2, "disagree": 0}, "on_each_pair's_order": {"agree": 1, "disagree": 0}, "mean_difference": -0.23, "mean_absolute_difference_as_percent_of_the_mean_size": 16.0, "mean_absolute_difference_in_changes_between_members_as_percent_of_their_mean_size": 0.0}}}, {"quantity": "the largest rise on the whole way from the reactants to the products, any desorption included, in eV", "methods_and_checks": ["Plane-wave PAW DFT on slabs in the DFT code, with no zero-point terms. A learned potential proposed the structures, r²SCAN+rVV10 converged them, and any other method is a single point on those. This sort of step missed our check against measurements. Against 6 measured barriers to the desorption of H₂ from Si, Ge and diamond, and of HCl and HBr from Ge, with zero-point terms added and the lowest of our mechanisms for each, r²SCAN+rVV10 was off by 0.33 eV on average (15% of their mean size), and too high in 4. On the same structures the error was 0.34 eV (15%) in HSE06-D3(BJ), 0.43 eV (19%) in rev-vdW-DF2, 0.49 eV (21%) in RPBE. Of 8 differences over 0.3 eV between those cases, r²SCAN+rVV10 had the right sign in 8, and was off by 0.63 eV (39%) on average. Most of the references rest on desorption peaks with an assumed prefactor, and are uncertain by about 15%. The largest misses, on diamond, are each for one mechanism. RPBE has no dispersion term, so can put a state that dispersion binds, as it does a large adsorbed molecule, far too high. The methods' agreement is therefore also counted without it."], "members": [{"member": "Ge", "r²SCAN+rVV10": 1.53, "HSE06-D3(BJ)": 1.61, "rev-vdW-DF2": 1.26, "RPBE": 1.3}, {"member": "Ge₀.₈₇₅Sn₀.₁₂₅", "note": "Its own record lists a doubt.", "r²SCAN+rVV10": 1.35, "HSE06-D3(BJ)": 1.41, "rev-vdW-DF2": 1.08, "RPBE": 1.12}], "agreement": {"margin": 0.03, "all methods but RPBE": {"on_each_member's_sign": {"agree": 2, "disagree": 0}, "on_each_pair's_order": {"agree": 1, "disagree": 0}}, "all methods": {"on_each_member's_sign": {"agree": 2, "disagree": 0}, "on_each_pair's_order": {"agree": 1, "disagree": 0}}, "HSE06-D3(BJ) against r²SCAN+rVV10": {"on_each_member's_sign": {"agree": 2, "disagree": 0}, "on_each_pair's_order": {"agree": 1, "disagree": 0}, "mean_difference": 0.07, "mean_absolute_difference_as_percent_of_the_mean_size": 4.9, "mean_absolute_difference_in_changes_between_members_as_percent_of_their_mean_size": 11.1}, "rev-vdW-DF2 against r²SCAN+rVV10": {"on_each_member's_sign": {"agree": 2, "disagree": 0}, "on_each_pair's_order": {"agree": 1, "disagree": 0}, "mean_difference": -0.27, "mean_absolute_difference_as_percent_of_the_mean_size": 18.8, "mean_absolute_difference_in_changes_between_members_as_percent_of_their_mean_size": 0.0}, "RPBE against r²SCAN+rVV10": {"on_each_member's_sign": {"agree": 2, "disagree": 0}, "on_each_pair's_order": {"agree": 1, "disagree": 0}, "mean_difference": -0.23, "mean_absolute_difference_as_percent_of_the_mean_size": 16.0, "mean_absolute_difference_in_changes_between_members_as_percent_of_their_mean_size": 0.0}}}, {"quantity": "the reaction energy, in eV", "methods_and_checks": ["Plane-wave PAW DFT on slabs in the DFT code, with no zero-point terms. A learned potential proposed the structures, r²SCAN+rVV10 converged them, and any other method is a single point on those. This sort of step missed our check against measurements. Against 6 measured barriers to the desorption of H₂ from Si, Ge and diamond, and of HCl and HBr from Ge, with zero-point terms added and the lowest of our mechanisms for each, r²SCAN+rVV10 was off by 0.33 eV on average (15% of their mean size), and too high in 4. On the same structures the error was 0.34 eV (15%) in HSE06-D3(BJ), 0.43 eV (19%) in rev-vdW-DF2, 0.49 eV (21%) in RPBE. Of 8 differences over 0.3 eV between those cases, r²SCAN+rVV10 had the right sign in 8, and was off by 0.63 eV (39%) on average. Most of the references rest on desorption peaks with an assumed prefactor, and are uncertain by about 15%. The largest misses, on diamond, are each for one mechanism. RPBE has no dispersion term, so can put a state that dispersion binds, as it does a large adsorbed molecule, far too high. The methods' agreement is therefore also counted without it."], "members": [{"member": "Ge", "r²SCAN+rVV10": 1.01, "HSE06-D3(BJ)": 0.96, "rev-vdW-DF2": 0.63, "RPBE": 0.47}, {"member": "Ge₀.₈₇₅Sn₀.₁₂₅", "note": "Its own record lists a doubt.", "r²SCAN+rVV10": 1.08, "HSE06-D3(BJ)": 1.0, "rev-vdW-DF2": 0.68, "RPBE": 0.54}], "agreement": {"margin": 0.03, "all methods but RPBE": {"on_each_member's_sign": {"agree": 2, "disagree": 0}, "on_each_pair's_order": {"agree": 1, "disagree": 0}}, "all methods": {"on_each_member's_sign": {"agree": 2, "disagree": 0}, "on_each_pair's_order": {"agree": 1, "disagree": 0}}, "HSE06-D3(BJ) against r²SCAN+rVV10": {"on_each_member's_sign": {"agree": 2, "disagree": 0}, "on_each_pair's_order": {"agree": 1, "disagree": 0}, "mean_difference": -0.065, "mean_absolute_difference_as_percent_of_the_mean_size": 6.2, "mean_absolute_difference_in_changes_between_members_as_percent_of_their_mean_size": 42.9}, "rev-vdW-DF2 against r²SCAN+rVV10": {"on_each_member's_sign": {"agree": 2, "disagree": 0}, "on_each_pair's_order": {"agree": 1, "disagree": 0}, "mean_difference": -0.39, "mean_absolute_difference_as_percent_of_the_mean_size": 37.3, "mean_absolute_difference_in_changes_between_members_as_percent_of_their_mean_size": 28.6}, "RPBE against r²SCAN+rVV10": {"on_each_member's_sign": {"agree": 2, "disagree": 0}, "on_each_pair's_order": {"agree": 1, "disagree": 0}, "mean_difference": -0.54, "mean_absolute_difference_as_percent_of_the_mean_size": 51.7, "mean_absolute_difference_in_changes_between_members_as_percent_of_their_mean_size": 0.0}}}]}